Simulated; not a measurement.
{"formula": "Cu6SnWSe8", "space_group": "F-43m", "property": "point defect", "of": {"defect": "Fe on Sn's site"}, "method": {"name": "HSE06 supercell at one k-point, with the atoms held where r²SCAN left them after a search in PBEsol, and corrected for its size", "program": "VASP 6.6.1, with our DFT code for the band gap and the permittivities, and pydefect 0.10.1 for the correction", "known_error": "Twelve levels of V to Ni in five semiconductors, none an oxide or halide, lay 0.2 eV too near the valence band on average and up to 0.75."}, "notes": ["Charges from +2 to −4 were calculated, in a supercell of 64 atoms whose images lie 11.3 Å apart. There, at one mean-value k-point, away from Γ, VASP relaxed 30 defect structures with PBEsol, and then, with r²SCAN, the best at each charge that the defect held. A relaxation stops, often at its first step in the second functional, once it is predicted to gain under 4 meV more in the first or 8 meV in the second, and that gain is counted. One that runs out of steps may have up to 50 meV left. The size correction (after Kumagai and Oba) uses a static permittivity of 9.5, from our DFT code's perturbation theory with r²SCAN. That functional gives this crystal a direct gap of only 0.38 eV, so the permittivity is a rough one, from a coarse k-mesh that avoids the points of high symmetry.", "Where Fe has a partly filled d or f shell, its levels are less sure, since its structures and spins come from semilocal functionals, and a hybrid too can misplace such a shell.", "Only the nearest neighbours are listed, so longer bonds may be left out.", "The remaining notes are on the crystal's structure and ground state.", "r²SCAN puts Cu's and Ag's filled d levels too high, so such a compound's gap is typically 0.6 to 1.1 eV too narrow, and can close."], "caution": "Some of these results are doubtful; see the notes after them.", "structure": {"cell": {"a": 11.293}, "sites": [["Cu", "24f", 0.2468, 0, 0], ["Sn", "4c", 0.25, 0.25, 0.25], ["W", "4a", 0, 0, 0], ["Se", "16e", 0.3816, 0.3816, 0.3816], ["Se", "16e", 0.8775, 0.8775, 0.8775]], "relaxed_in": "r²SCAN", "starting_structure": "a calculated one from the Open Quantum Materials Database"}, "values": {"host_band_gap_eV": 1.05, "stable_charges": [0, -1], "transition_levels": [{"charges": "0/-1", "above_valence_band_eV": null, "below_conduction_band_eV": null}]}, "ground_state": {"method": "r²SCAN", "program": "our DFT code", "energy_above_hull_meV_per_atom": 0, "magnetic_order": "none"}, "notes_on_the_results": {"notes": ["VASP then ran HSE06 on two of the defect's structures and on the perfect cell, with the atoms held. Those are the states that were stable in r²SCAN or might become so, with any other spin that lay lowest in PBEsol but that neither of the two could hold, and the hybrid hasn't tested any other charge. The valence-band top is the perfect cell's highest level, moved by r²SCAN's step from its k-point to the true top, and the gap of 1.1 eV is HSE06's by our DFT code. These values leave out spin–orbit coupling, which narrows the ground state's gap by 0.03 eV.", "A carrier is widely spread in the hybrid. In so small a cell its exchange with itself and the size correction then make its level too deep, so that isn't settled. In our tests such acceptors came out 0.15 to 0.35 eV deeper than measured.", "As the Fermi level rises through the gap, the defect's charge goes from 0 to −1. (0/−1) isn't settled, and came out 0.38 eV above the valence-band top and 0.67 eV below the conduction-band bottom. No positive state was found to be stable in the gap.", "Counting from the valence-band top, the study from r²SCAN's energies, in the same gap, has (0/−1) at 0.25 eV.", "At a charge of −1, with five unpaired electrons and 84% of the atoms' spin on one Fe, it has 4 Se at 2.43 Å, where Sn had 4 Se at 2.57 Å. At a charge of 0, with four unpaired electrons and 86% of the atoms' spin on one Fe, it has 4 Se at 2.42 Å, where Sn had 4 Se at 2.57 Å.", "At a charge of 0 a carrier has a wide orbital, which in so small a cell gains up to 0.09 eV too much by exchange with itself, so it may be bound that much less.", "The remaining notes are on the crystal's structure and ground state.", "The ground state's band edges weren't searched for again with spin–orbit coupling, so its gap with that may be too wide."]}, "run_times": {"this_property": ["Our DFT code, r²SCAN single point (16 atoms, 3×3×3 k-mesh): 7 s on 4 vCPUs (AMD EPYC).", "Our DFT code, HSE06 single point (16 atoms, 4×4×4 k-mesh): 77 s on 16 vCPUs (AMD EPYC).", "Our DFT code, r²SCAN single point with band energies (16 atoms, 4×4×4 k-mesh, bands at 4 k-points): 15 s on 4 vCPUs (AMD EPYC).", "Our DFT code, r²SCAN DFPT permittivity and Born charges with their ground state (16 atoms, 3×3×3 k-mesh): 2.1 min on 16 vCPUs (AMD EPYC).", "Our DFT code, r²SCAN DFPT Γ-point phonons with their ground state (16 atoms, 3×3×3 k-mesh): 19 min on 16 vCPUs (AMD EPYC).", "pydefect, finite-size charge corrections, 31 runs: 2 to 3 s each on 4 vCPUs (AMD EPYC), summing to 82 s.", "Its runs, timed or not, include those on the perfect crystal, and the semilocal search for the defect's structures."]}}